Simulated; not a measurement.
{"formula": "Be", "space_group": "P6_3/mmc", "property": "relaxed structure and ground state", "method": {"name": "r²SCAN", "program": "dft", "in_general": "The crystal is relaxed with density functional theory in a plane-wave PAW code, using r²SCAN, a meta-GGA functional, with spin. DFT starts from a learned potential's guess (PET-MAD or PET-OMat) where that lies near the starting structure, and from the starting structure too where the guess goes far. A few collinear magnetic orders are tried wherever a moment survives, and the relaxation keeps the starting symmetry unless such an order lowers it. All this is at 0 K, for perfectly ordered crystals, without zero-point energy, spin–orbit coupling, a Hubbard U or long-range dispersion forces."}, "values": {"volume_Å3_per_atom": 7.9, "density_g_per_cm3": 1.89, "formation_energy_eV_per_atom": -0.001, "cohesive_energy_eV_per_atom": 3.8, "band_gap_eV": 0.0, "magnetic_order": "none"}, "structure": {"cell": {"a": 2.261, "c": 3.571}, "sites": [["Be", "2c", "1/3", "2/3", 0.25]], "relaxed_in": "r²SCAN", "starting_structure": "a measured one from the Crystallography Open Database", "before_relaxation": {"space_group": "P6_3/mmc", "cell": {"a": 2.285, "c": 3.584}, "sites": [["Be", "2c", "1/3", "2/3", 0.25]]}}, "measured": ["Measured at an unlisted temperature: a = 2.285 Å and c = 3.584 Å (Acta Crystallographica, Section B 40, 169, 1984; COD 9017314). The relaxed volume is 2.4% smaller."], "notes_on_the_results": {"notes": ["Relaxed Be: space group P6_3/mmc, 2 atoms in the primitive cell, 7.90 Å³ per atom, 1.89 g/cm³", "Neighbours: Be has 12 Be (6 at 2.21 and 6 at 2.26 Å) [anticuboctahedron].", "Formation energy: −0.001 eV per atom, from hcp Be (space group P6_3/mmc).", "Magnetism: no moments survive from a start with parallel spins.", "Band gap (r²SCAN): none, so it is a metal. The density of states at the Fermi level, averaged over about 0.1 eV, is 0.06 per eV per atom."]}, "run_times": {"this_calculation": ["r²SCAN single point (2 atoms, 700 k-points, spin-polarised): 2 s on 4 vCPUs (Intel Xeon 6975P-C).", "r²SCAN relaxation (2 atoms, 6,776 k-points, 5 steps): 5 s on 4 vCPUs (Intel Xeon 6975P-C).", "r²SCAN relaxation (2 atoms, 15,979 k-points, 4 steps): 8 s on one H100 GPU.", "r²SCAN single point with band energies (2 atoms, 3,179 k-points, bands at 870 k-points): 2 s on 4 vCPUs (AMD EPYC).", "Together these used 36 vCPU-seconds and 8 s of an H100."]}}